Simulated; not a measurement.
{"formula": "Au3NbTe4", "space_group": "P-43m", "property": "point defect", "of": {"defect": "interstitial Au"}, "method": {"name": "HSE06 supercell at one k-point, with the atoms held where r²SCAN+rVV10 left them after a search in PBEsol, and corrected for its size", "program": "VASP 6.6.1, with our DFT code for the band gap and the permittivities, and pydefect 0.10.1 for the correction"}, "notes": ["Charges from +3 to −1 were calculated, in a supercell of 48 atoms whose images lie 10.8 Å apart. There, at one mean-value k-point, away from Γ, VASP relaxed nine defect structures with PBEsol, and then, with r²SCAN+rVV10, the best at each charge that the defect held. A relaxation stops, often at its first step in the second functional, once it is predicted to gain under 4 meV more in the first or 8 meV in the second, and that gain is counted. One that runs out of steps may have up to 50 meV left. The size correction (after Kumagai and Oba) uses a static permittivity of 11.1.", "Where Au has a partly filled d or f shell, its levels are less sure, since its structures and spins come from semilocal functionals, and a hybrid too can misplace such a shell.", "Each charge's spin was chosen at a k-point that splits degenerate levels, and in PBEsol unless another came close there, so a higher one may be the true one. Only its likeliest places were calculated, so a lower one may have been missed. Only the nearest neighbours are listed, so longer bonds may be left out.", "The remaining notes are on the crystal's structure and ground state.", "Without spin–orbit coupling, a narrow gap in r²SCAN+rVV10 of a compound of Sb, Te, Hg or Tl can be too wide as well as too narrow."], "values": {"host_band_gap_eV": 1.57, "stable_charges": [1, 0, -1], "transition_levels": [{"charges": "+1/0", "above_valence_band_eV": 0.98, "below_conduction_band_eV": 0.59}, {"charges": "0/-1", "above_valence_band_eV": 1.26, "below_conduction_band_eV": 0.32}]}, "structure": {"cell": {"a": 6.209}, "sites": [["Au", "3c", 0, 0.5, 0.5], ["Nb", "1b", 0.5, 0.5, 0.5], ["Te", "4e", 0.2462, 0.2462, 0.2462]], "relaxed_in": "r²SCAN+rVV10", "starting_structure": "a calculated one from the Alexandria database"}, "ground_state": {"method": "r²SCAN+rVV10", "program": "our DFT code", "energy_above_hull_meV_per_atom": 1, "magnetic_order": "none"}, "notes_on_the_results": {"notes": ["VASP then ran HSE06 on three of the defect's structures and on the perfect cell, with the atoms held. Those are the states that were stable in r²SCAN or might become so, with any other spin that lay lowest in PBEsol but that neither of the two could hold, and the hybrid hasn't tested any other charge. The valence-band top is the perfect cell's highest level, moved by r²SCAN's step from its k-point to the true top, and the gap of 1.6 eV is HSE06's by our DFT code. These values leave out spin–orbit coupling, which narrows the ground state's gap by 0.09 eV.", "As the Fermi level rises through the gap, the defect's charge goes from +1 to 0, then −1. (+1/0) lies 0.98 eV above the valence-band top and 0.59 eV below the conduction-band bottom. (0/−1) lies 1.26 eV above the valence-band top and 0.32 eV below the conduction-band bottom.", "Counting from the valence-band top, the study from r²SCAN+rVV10's energies, in the same gap, has (+1/0) at 0.89 eV.", "At a charge of +1, it has 3 Au at 2.85 Å, 3 Te at 2.87 Å and 1 Nb at 3.25 Å. At a charge of 0, with one unpaired electron and 59% of the atoms' spin on three Nb, it has 3 Te at 2.86 Å, 3 Au at 2.89 Å and 1 Nb at 3.22 Å. At a charge of −1, it has 4 Te at 2.87 to 3.50 Å, 3 Au at 2.90 to 2.93 Å and 1 Nb at 3.14 Å."], "on_the_method": {"known_error": "This sort of defect wasn't checked systematically, but donors' levels deeper than 0.1 eV were 0.3 eV from measured ones on average, and anion vacancies' 0.5 eV."}}, "run_times": {"this_property": ["Our DFT code, r²SCAN single point, 2 runs (8 atoms): 8 s (54 k-points) and 11 s (256 k-points) on 4 vCPUs (AMD EPYC).", "Our DFT code, r²SCAN single point with band energies, 2 runs (8 atoms, 54 k-points): 11 s (bands at 14 k-points) and 13 s (bands at 19 k-points) on 4 vCPUs (AMD EPYC).", "Our DFT code, HSE06 single point with band energies (8 atoms, 54 k-points, bands at 4 k-points): 65 s on 16 vCPUs (AMD EPYC).", "Our DFT code, r²SCAN single point with band energies (8 atoms, 5×5×5 k-mesh, bands at 4 k-points): 12 s on 4 vCPUs (AMD EPYC).", "Our DFT code, r²SCAN DFPT Γ-point phonons, permittivity and Born charges with their ground state (8 atoms, 5×5×5 k-mesh, further k-points of its own for the field's response): 48 s on 16 vCPUs (AMD EPYC).", "pydefect, finite-size charge corrections, 12 runs: 2 to 3 s each on 4 vCPUs (AMD EPYC), summing to 28 s.", "Its runs, timed or not, include those on the perfect crystal, and the semilocal search for the defect's structures."]}}